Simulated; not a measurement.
{"formula": "Ca6Ge5N2", "space_group": "Pmmn", "property": "relaxed structure and formation energy", "method": {"name": "r²SCAN", "program": "dft", "known_error": "On alloys and other crystals with few anions or none in our tests, it missed measured formation enthalpies by 0.05 eV per atom and volumes by 1.5% on average. Its competing phases and elements may have used any of our builds. Put on one zero, their energies agreed within 0.13 meV per atom in nine of ten, but about one magnetic run in fifty ended in another state."}, "notes": ["A learned potential took the relaxation's first steps, and DFT finished it. No distortion of lower symmetry was looked for, except any that an order of spins or orbitals brings, so the crystal may be unstable against one.", "The hull is built from a list of measured and predicted phases of these elements, in the same method. Most of those were relaxed by a learned potential and then loosely by DFT, which in a few left the potential's cell as it was.", "The states at the Fermi level are averaged over about 0.1 eV.", "A label such as Ca1 counts that element's sites, in the structure's order.", "The formation energy is relative to fcc Ca, diamond Ge and N₂ molecules.", "Our list of phases has no other structure of this formula, so none was compared."], "structure": {"origin_choice": 2, "cell": {"a": 3.844, "b": 17.056, "c": 8.586}, "sites": [["Ca", "2a", 0.25, 0.25, 0.2345], ["Ca", "2b", 0.25, 0.75, 0.1678], ["Ca", "4e", 0.25, 0.0657, 0.885], ["Ca", "4e", 0.25, 0.6098, 0.4579], ["Ge", "2a", 0.25, 0.25, 0.5697], ["Ge", "4e", 0.25, 0.0538, 0.2673], ["Ge", "4e", 0.25, 0.6211, 0.8611], ["N", "4e", 0.25, 0.1639, 0.7075]], "relaxed_in": "r²SCAN", "before_relaxation": {"source": "a guess, made by putting other elements into another crystal's structure, and relaxing or resizing it with learned potentials", "space_group": "Pmmn", "origin_choice": 2, "cell": {"a": 3.845, "b": 17.032, "c": 8.627}, "sites": [["Ca", "2a", 0.25, 0.25, 0.234], ["Ca", "2b", 0.25, 0.75, 0.1698], ["Ca", "4e", 0.25, 0.0666, 0.8838], ["Ca", "4e", 0.25, 0.6091, 0.4626], ["Ge", "2a", 0.25, 0.25, 0.5677], ["Ge", "4e", 0.25, 0.0539, 0.2657], ["Ge", "4e", 0.25, 0.6221, 0.8608], ["N", "4e", 0.25, 0.1639, 0.7049]]}}, "values": {"formation_energy_eV_per_atom": -0.828, "energy_above_hull_meV_per_atom": 10, "cohesive_energy_eV_per_atom": 4.02, "band_gap_eV": 0.0, "states_at_fermi_level_per_eV_per_atom": 0.11, "unenhanced_sommerfeld_coefficient_mJ_per_K2_per_mol_of_atoms": 0.26, "density_g_per_cm3": 3.73, "volume_Å3_per_atom": 21.65, "magnetic_order": "none", "dimensions_of_bonding": 3, "is_polar": false, "nearest_neighbours_Å": {"Ge–N": 1.89, "Ca–N": 2.26, "Ge–Ge": 2.5, "Ca–Ge": 2.88}, "neighbours": {"Ca1": "7 Ge (1 at 2.88, 4 at 3.03 and 2 at 3.36 Å)", "Ca2": "4 N at 2.64 Å and 4 Ge (2 at 2.96 and 2 at 3.43 Å)", "Ca3": "1 N at 2.26 Å and 6 Ge at 3.06 to 3.29 Å", "Ca4": "2 N at 2.56 Å (97° apart), 6 Ge at 3.08 to 3.47 Å and 1 Ca at 3.45 Å", "Ge1": "2 N at 1.89 Å (102° apart) and 7 Ca (1 at 2.88, 2 at 2.96 and 4 at 3.08 Å)", "Ge2 and Ge3": "2 Ge at 2.50 Å (101° apart) and 7 Ca at 3.03 to 3.47 Å", "N": "1 Ge at 1.89 Å and 5 Ca (1 at 2.26, 2 at 2.56 and 2 at 2.64 Å) [NGeCa₅ octahedron, uneven bonds, angles 80 to 98°]"}, "lowest_mixture_of_other_formulas": [{"formula": "CaGe", "space_group": "Cmcm", "share_of_atoms": 0.615, "formation_energy_eV_per_atom": -0.757, "structure_is_from": "the Materials Project"}, {"formula": "Ca2GeN2", "space_group": "P4_2/mbc", "share_of_atoms": 0.385, "formation_energy_eV_per_atom": -0.97, "structure_is_from": "the Materials Project"}], "energy_above_that_mixture_meV_per_atom": 10}, "notes_on_the_results": {"notes": ["Through its 4 N, Ca2 shares edges with 4 Ca, and corners with 8 Ca (Ca–N–Ca 98 to 166°). Through its 1 N, Ca3 shares corners with 4 Ca (Ca–N–Ca 96 to 98°). Through its 2 N, Ca4 shares an edge with 1 Ca, and corners with 6 Ca (Ca–N–Ca 96 to 166°). That count leaves out Ge.", "The relaxed crystal is itself among the listed phases, one built by analogy with a form of Sr₆Ge₅N₂.", "No moments survive from a start with parallel spins."]}, "run_times": {"relaxation_and_ground_state": ["The learned potential PET-MAD, first guess at the structure, which DFT may not use (26 atoms): 9 s on 4 vCPUs (Intel Xeon).", "r²SCAN single point (26 atoms, 16 k-points, spin-polarised): 91 s on 4 vCPUs (Intel Xeon).", "r²SCAN single point, 3 runs (26 atoms): from 9 s (72 k-points, light settings) to 42 s (144 k-points) on 16 vCPUs, summing to 67 s.", "r²SCAN relaxation, 2 runs (26 atoms): 31 s (144 k-points, 5 steps) and 43 s (80 k-points, 6 steps) on 16 vCPUs.", "r²SCAN single point with band energies (26 atoms, 80 k-points, bands at 114 k-points): 33 s on 16 vCPUs (AMD EPYC).", "Together these used 53 vCPU-minutes."]}}